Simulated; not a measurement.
{"property": "binding energies and charge levels of a defect pair", "host": "germanium", "formula": "Ge", "space_group": "Fd-3m", "defect": "As on a site of Ge next to Si on a site of Ge", "symbol": "As_Ge–Si_Ge", "method": "The defects' values and the gaps are calculated by DFT, and not measured. The main ones are the hybrid HSE06's, with r²SCAN's beside them where those were obtained. The program is the DFT code, a plane-wave PAW code, at 420 eV, with one mean-value k-point in each supercell. In every functional the cell is held at r²SCAN's lattice, and the host's sites and the distances between them are r²SCAN's. At each charge r²SCAN relaxed many starts in the small cell (sites, bonds made or broken, spins and random moves), and the best of those in the main cell. HSE06 then relaxed the best few at the charges that might be stable, with further starts where a carrier might settle on one atom. In the main cell the lowest states' energies add r²SCAN's change from that k-point to a 2×2×2 mesh. Charged cells have Kumagai and Oba's correction (Phys. Rev. B 89, 195205), by our own code, with the static permittivity. Band edges are the perfect crystal's in the same functional, a hybrid's from a coarse mesh plus r²SCAN's change to a fine one, and they aren't shifted to the measured gap. As a check of the size, r²SCAN's lowest structures were relaxed again in the large cell. There is no spin–orbit coupling, dispersion term or vibrational energy. Each run's spin is collinear and fixed. Open shells with no net spin were tried only on dangling bonds in a covalent crystal, or where some moments had turned over by themselves. Holes on separate anions were mostly tried only with parallel spins, so their net spin is undecided.", "known_error": "Against 60 measured levels of pairs, most of them in Si and none a deep one in an oxide, this method's HSE06 missed by 0.09 eV on average and by at most 0.42, so close levels or spins may be in the wrong order, and 14 of the 60 came out metastable or at or beyond a band's edge. Against 18 measured binding energies HSE06 missed by 0.21 eV on average and by at most 0.74, nearly always binding too strongly. Other functionals' values weren't checked against measurements. Levels in wide-gap oxides and nitrides are probably less sure, since they move with the share of exact exchange. The large cell moved about 95% of r²SCAN's levels and bindings by 0.09 eV or less, though it tends to move a layered host's further. Searching 61 defects again, with three times the random moves, found a lower state in HSE06 for 5 of them, by 0.2 to 0.5 eV, and at 7 of 183 stable charges.", "definitions": "The two parts are nearest neighbours of their kinds of site, and an interstitial lies beside its partner or on an atom beside it. A binding energy is the separate parts' energy less the pair's, so it's positive where they attract. At a fixed charge the parts share it in the cheapest way that their counted states allow, which may leave a hole (h⁺) or an electron (e⁻) to the crystal. At a given Fermi level each has its own stable charge, and electrons come and go at that level. A neutral defect is the lowest of its neutral state and its charged ones with their carriers given to the crystal, at the band's edge or self-trapped. Each charge has the lowest sites, shape and spin that were found for it, so a level may join states on unlike sites. Levels are thermodynamic. Stable charges, structures and unlabelled values are HSE06's. A level at or just beyond an edge is of a localised state, and may lie inside the real gap, above all where HSE06's is too narrow. Another functional's values are for the same charges, from its own valence band, and may lie outside its own gap. They're left out where no such state was obtained in it, or its lowest isn't counted. A state isn't counted if a carrier has over 30% of its weight spread on the far half of the atoms, so shallow, hydrogen-like levels are missing, and such a donor or acceptor shows as charged across the gap. Nor is one in which the host breaks down at an extreme charge, by joining its anions with more holes than the parts bring or by further atoms leaving their sites, though most that have a milder charge's shape do count, as do most pairs with v_O at +2. Such states weren't searched in full. A state's energy is its cell's less the perfect cell's, with its electrons exchanged at the valence band's top and no reservoir for its atoms. Its nearest atoms are in Å from its middle. An atom's moment is the spin in its share of the cell, which can be a neighbour's dangling bond's. A small v is a vacancy.", "notes_with_values_in_HSE06_unless_they_name_another_method": [], "band_gap_eV": {"HSE06": 0.75, "r2SCAN": 0.35}, "binding_energies": {"at_fixed_charge": [{"reaction": "As_Ge(+1) + Si_Ge(0) → As_Ge–Si_Ge(+1)", "binding_eV": {"HSE06": -0.01, "r2SCAN": -0.01, "r2SCAN_in_the_large_cell": -0.01}}], "by_fermi_level_in_HSE06": [{"fermi_level": "the valence band's top", "reaction": "As_Ge(+1) + Si_Ge(0) → As_Ge–Si_Ge(+1)", "binding_eV": {"HSE06": -0.01}}, {"fermi_level": "mid-gap", "reaction": "As_Ge(+1) + Si_Ge(0) → As_Ge–Si_Ge(+1)", "binding_eV": {"HSE06": -0.01}}, {"fermi_level": "the conduction band's bottom", "reaction": "As_Ge(+1) + Si_Ge(0) → As_Ge–Si_Ge(+1)", "binding_eV": {"HSE06": -0.01}}], "between_neutral_defects_in_HSE06": {"binding_eV": {"HSE06": -0.01}, "with_their_carriers_in_the_crystal": ["As_Ge–Si_Ge(+1)", "As_Ge(+1)"]}, "further_apart_in_r2SCAN": {"charge": 1, "about": "Some pairings beyond nearest neighbours, on the nearest pair's kinds of site, each relaxed once at its spin, with no search. A negative energy means that it's bound more strongly.", "pairings": [{"sites_apart_Å": 4.01, "energy_above_the_nearest_pair_eV": {"r2SCAN": 0.0}}, {"sites_apart_Å": 4.71, "energy_above_the_nearest_pair_eV": {"r2SCAN": -0.01}}, {"sites_apart_Å": 5.68, "energy_above_the_nearest_pair_eV": {"r2SCAN": -0.01}}]}}, "stable_charges_in_HSE06": [1], "charge_transition_levels": [], "parts_alone": {"As_Ge": {"stable_charges_in_HSE06": [1], "charge_transition_levels": []}, "Si_Ge": {"stable_charges_in_HSE06": [0], "charge_transition_levels": []}}, "states": [{"method": "HSE06, with r²SCAN's change to the finer mesh in its energy", "charge": 1, "stable_for_fermi_levels_eV": [0.0, 0.75], "net_spin_μB": 0, "structure": "One Si lies on a 4-fold site of Ge, with 3 Ge at 2.42 Å and 1 As at 2.44 Å. One As lies on a 4-fold site of Ge, with 1 Si at 2.44 Å and 3 Ge at 2.51 Å. Those two atoms are 2.44 Å apart.", "energy_eV": {"HSE06": 3098.225}, "of_which_Kumagai_Oba_correction_eV": 0.063, "nearest_atoms": ["Si -0.70 -0.70 0.70", "As 0.70 0.70 -0.70", "Ge -2.09 -2.09 -0.72", "Ge -2.09 0.72 2.09", "Ge 0.72 -2.09 2.09", "Ge 2.16 2.16 0.72", "Ge 2.16 -0.72 -2.16", "Ge -0.72 2.16 -2.16"]}], "search": {"charges_tried": [-1, 0, 1, 2, 3], "r2SCAN_relaxations_in_the_small_cell": 189, "r2SCAN_relaxations_in_the_main_cell": 11, "HSE06_relaxations": 1}, "host_crystal": {"lattice": "relaxed in r²SCAN", "primitive_cell_Å": ["0.0000 2.8377 -2.8377", "-2.8373 -2.8377 0.0000", "0.0000 2.8377 2.8377"], "atoms_Å": ["Ge -2.1280 0.7094 -2.1283", "Ge -0.7093 2.1283 2.1283"], "static_permittivity_in_r2SCAN_xx_yy_zz": [17.6, 17.6, 17.6], "supercells": {"small": {"atoms": 64, "nearest_image_Å": 11.3}, "main": {"atoms": 216, "nearest_image_Å": 17.0, "matrix": [[3, 6, 3], [3, 0, 3], [3, 0, -3]], "k_point": [0.23, -0.23, -0.25]}, "large": {"atoms": 440, "nearest_image_Å": 23.7}}}, "run_times": ["search of many r²SCAN relaxations, four at a time, in the small cell, 8 runs (64 atoms): 523 to 2,022 s each on 16 vCPUs (AMD EPYC).", "r²SCAN relaxation, in the main cell: 79 s on 32 vCPUs (AMD EPYC).", "r²SCAN relaxation, in the main cell, 14 runs: 6 to 15 s each on one H100.", "HSE06 band edges, in the primitive cell (2 atoms): 10 s on 32 vCPUs (AMD EPYC).", "r²SCAN band edges, in the primitive cell, 2 runs (2 atoms): 6 to 20 s each on 32 vCPUs (AMD EPYC).", "HSE06 relaxation, in the main cell, 2 runs: 16 to 19 s each on one H100.", "r²SCAN single point, in the main cell on 2×2×2 k-points: 239 s on 32 vCPUs (AMD EPYC).", "r²SCAN single point, in the main cell on 2×2×2 k-points, 7 runs: 11 s each on one H100.", "r²SCAN single point, in the main cell: 5 s on one H100.", "r²SCAN relaxation, in the large cell, 2 runs: 14 to 21 s each on one H100."]}